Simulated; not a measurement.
{"formula": "UHTeBr", "space_group": "R3m", "property": "one free layer's structure and bands, and the energy to peel it off the crystal", "method": {"name": "r²SCAN+rVV10", "program": "dft", "known_error": "Layers with moments or a Hubbard U are all but untested against measurement, and in our tests of r²SCAN+rVV10 on others its exfoliation energies lay within the wide scatter of measurements for three crystals and 35% under the one measurement for a fourth, and of gapless layers only graphene has been compared, whose work function it put 0.3 eV too low."}, "notes": ["The layer is polar, so its work functions are for its lower face and then its upper one, by the heights in its structure.", "The layer's values leave out spin–orbit coupling.", "The free layer keeps the order of spins that it has within the crystal, and no other was tried.", "r²SCAN can give a metal moments that the real one lacks, so the layer's may be false, and so may the bands that it has with them.", "With f moments and little or no gap, the free layer can settle with other f orbitals filled than the crystal has, which isn't checked directly, and which probably made an exfoliation energy about 75% too large in one test.", "The shortest contact between the crystal's layers is Te–Br.", "The layer was relaxed with about 14 Å of vacuum between its images, keeping its symmetry, and wasn't tested for distortions or unstable vibrations. Its cell is converged to about 0.3% by its stress, with any steps made between relaxations in fixed cells.", "The space group and the ground state are the bulk crystal's, as are the sizes of the errors in the later notes, though their warnings about the method hold for the layer too.", "The remaining notes are on the crystal's structure and ground state.", "A partly filled 5f shell has several states in r²SCAN, and a calculation can end in one that is up to 0.1 eV per atom above the lowest, with another gap and another ranking of the magnetic orders. In our tests, r²SCAN's volumes for metals with moments on uranium ran from 4% too small to 7% too large.", "DFT can miss strong correlation in the 5f bands of uranium, so the real states at the Fermi level may be quite different.", "r²SCAN+rVV10 can give a metal moments that are too large, or that the real one lacks, and can choose the wrong order."], "caution": "The crystal's structure or ground state is in some doubt; see the notes after the results.", "values": {"exfoliation_energy_meV_per_Å2": 18.1, "exfoliation_energy_meV_per_atom": 60, "layer_band_gap_eV": 0.0, "layer_gap_of_one_spin_eV": 1.85, "layer_work_function_eV": [4.61, 5.52], "layer_step_in_vacuum_level_eV": 0.91, "layer_magnetic_order": "ferromagnetic", "layer_net_moment_μB_per_formula_unit": 2.0, "layer_thickness_between_outermost_nuclei_Å": 4.03, "layer_strain_when_freed_percent": 0.0, "layer_spacing_in_the_crystal_Å": 7.3, "shortest_contact_between_layers_Å": 3.99}, "structure": {"free_layer": {"layer_group_in_its_standard_setting": "p3m1", "cell": {"a": 3.918, "b": 3.918, "gamma": 120.0}, "columns": ["element", "x", "y", "height_Å", "moment_within_its_sphere_μB"], "atoms": [["U", 0.3333, 0.6667, -0.046, 1.8], ["H", 0.6667, 0.3333, -0.088, 0.0], ["Te", 0.0, 0.0, 2.014, -0.19], ["Br", 0.0, 0.0, -2.014, -0.04]], "relaxed_in": "r²SCAN+rVV10"}, "bulk_crystal": {"cell": {"a": 3.918, "c": 21.891}, "sites": [["U", "3a", 0, 0, 0], ["H", "3a", 0, 0, 0.332], ["Te", "3a", 0, 0, 0.7609], ["Br", "3a", 0, 0, 0.5777]], "relaxed_in": "r²SCAN+rVV10", "starting_structure": "a calculated one from the Alexandria database"}}, "ground_state": {"method": "r²SCAN+rVV10", "program": "dft", "energy_above_hull_meV_per_atom": 27, "magnetic_order": "ferromagnetic", "kind_of_order_is_decided_in_this_method": false}, "notes_on_the_results": {"notes": ["The layer's bands touch or nearly do, so in this method any gap is under 0.05 eV.", "Those are one spin's bands, and the other spin has a gap.", "The remaining notes are on the crystal's structure and ground state.", "The ground state's moments on uranium are the spins alone, without the orbital moments that spin–orbit coupling brings. The real moments on uranium, and their order, may be quite different, and in many such metals they vanish.", "The magnetic order is undecided, since the lowest states are too close to rank with confidence.", "The ground state's bands, in r²SCAN+rVV10, touch or overlap only slightly, and that functional can close a real gap."]}, "run_times": {"this_property": ["r²SCAN+rVV10 single point, 4 runs (4 atoms, 1,764 k-points, spin-polarised): 23 to 42 s each on 16 vCPUs (AMD EPYC), summing to 1.9 min.", "r²SCAN+rVV10 single point, 2 runs (4 atoms, 196 k-points, spin-polarised, cell with vacuum): 17 to 28 s each on 4 vCPUs (AMD EPYC).", "r²SCAN+rVV10 relaxation in a fixed cell, 2 runs (4 atoms, spin-polarised): 15 s (196 k-points, cell with vacuum, 5 steps) and 33 s (1,764 k-points, 4 steps) on 16 vCPUs (AMD EPYC).", "r²SCAN+rVV10 single point with band energies, 3 runs (4 atoms, 196 k-points, spin-polarised, cell with vacuum): from 12 s (bands at 53 k-points) to 41 s (bands at 339 k-points) on 16 vCPUs, summing to 66 s.", "r²SCAN+rVV10 single point with band energies (4 atoms, 196 k-points, bands at 6 k-points, spin-polarised, cell with vacuum): 25 s on 4 vCPUs (AMD EPYC).", "Together these used 66 vCPU-minutes."]}}